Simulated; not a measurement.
{"formula": "Sc4MgHf2", "space_group": "R-3m", "property": "altermagnetism and spin splitting", "method": {"name": "r²SCAN", "program": "dft", "known_error": "Its classing of a given order agreed with a second analysis for all 137 antiferromagnets in our tests, so it is as sure as the calculated order and structure."}, "notes": ["These values belong to the calculated collinear order, which may well not be the real one, and another order would have others.", "The values leave out spin–orbit coupling.", "The remaining notes are on the crystal's structure and ground state.", "r²SCAN can give a metal moments that are too large, or that the real one lacks, and can choose the wrong order."], "caution": "The crystal's structure or ground state is in some doubt; see the notes after the results.", "values": {"is_altermagnet": false, "largest_spin_moment_within_a_sphere_μB": 0.47}, "structure": {"cell": {"a": 3.242, "c": 54.966}, "sites": [["Sc", "6c", 0, 0, 0.0971], ["Sc", "6c", 0, 0, 0.382], ["Mg", "3a", 0, 0, 0], ["Hf", "6c", 0, 0, 0.1888]], "relaxed_in": "r²SCAN", "starting_structure": "a calculated one from the Alexandria database"}, "ground_state": {"method": "r²SCAN", "program": "dft", "energy_above_hull_meV_per_atom": 43, "magnetic_order": "antiferromagnetic", "kind_of_order_is_decided_in_this_method": false}, "notes_on_the_results": {"notes": ["In the calculated order, spins are parallel out to 5.62 Å, and opposed in all of the Sc2–Sc2 pairs at 5.67 Å and in none at 6.48 Å. An element's sites are numbered as they come in the structure. The real crystal's pattern can be another.", "It isn't an altermagnet, since a translation takes one spin's atoms to the other's, which makes the two spins' bands the same at every k-point. None of the orders that were searched is one.", "The remaining notes are on the crystal's structure and ground state.", "The magnetic order is undecided, since the lowest states are too close to rank with confidence."]}}